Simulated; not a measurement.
{"formula": "YbAu2In", "space_group": "Fm-3m", "property": "Bader charges", "method": {"name": "r²SCAN, with Bader's analysis of the density", "program": "our DFT code", "known_error": "In our tests on over 100 crystals, our DFT code's and VASP's mean charges of an element differed by 0.01 e in the median, and by about 0.3 e at most, in perchlorates, where our DFT code's match a calculation with all the electrons."}, "notes": ["A Bader charge is not an oxidation state: in a salt it's usually smaller, and in an alloy it also counts how the atoms share the space.", "Our own script averages the atoms' charges, and gives any maximum of the density on a bond between two like atoms of a non-metal or metalloid to those atoms.", "Electrons between the atoms, as in an electride, count as an atom's unless the density has a maximum there.", "The values leave out spin–orbit coupling.", "The remaining notes are on the crystal's structure and ground state.", "A real form can lie above another if it is made at high pressure or temperature. DFT can also misrank two forms, as r²SCAN puts rutile above anatase, and hcp Co above bcc.", "r²SCAN binds trivalent Yb too weakly, by about 0.6 eV for each Yb atom beyond its usual error, and divalent YbCl₂ by 0.4, in our tests against measurement. It also puts Yb's filled 4f levels too high, which narrows the gap of a compound of divalent Yb or closes it."], "caution": "The crystal's structure or ground state is in some doubt; see the notes after the results.", "structure": {"cell": {"a": 6.944}, "sites": [["Yb", "4a", 0, 0, 0], ["Au", "8c", 0.25, 0.25, 0.25], ["In", "4b", 0.5, 0.5, 0.5]], "relaxed_in": "r²SCAN", "starting_structure": "a measured one from the Crystallography Open Database"}, "values": {"mean_charges_e": {"Yb": 1.49, "Au": -0.98, "In": 0.47}, "mean_basin_volumes_Å3": {"Yb": 14.8, "Au": 24.8, "In": 19.3}}, "ground_state": {"method": "r²SCAN", "program": "our DFT code", "energy_above_hull_meV_per_atom": 8, "magnetic_order": "none"}, "notes_on_the_results": {"notes": ["The remaining notes are on the crystal's structure and ground state.", "Another structure of this formula, one from Alexandria in space group P6_3/mmc, lies 7 meV per atom below the crystal.", "Spin–orbit coupling takes the ground state's density of states at the Fermi level from 0.69 to 1.22 per eV per atom. So large a change may come from a sharp peak, and is then unreliable."]}, "run_times": {"this_property": ["Our DFT code, r²SCAN single point with Bader charges (4 atoms, 14×14×14 k-mesh): 16 s on 4 vCPUs (AMD EPYC)."]}}